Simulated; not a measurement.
{"formula": "MgP8N14", "space_group": "Cmcm", "property": "band gap", "method": {"name": "HSE06, without phonons or spin–orbit coupling, but for the values that name the coupling", "program": "dft"}, "notes": ["HSE06's band edges were sought on its k-mesh, at points where the ground state's bands lie at or near their edges, and where its own levels pointed to a narrower gap. So a place that symmetry doesn't fix is usually taken from those bands, and is only rough.", "Coordinates of k are in the reciprocal axes of the conventional cell."], "structure": {"cell": {"a": 8.415, "b": 5.039, "c": 23.232}, "sites": [["Mg", "4a", 0, 0, 0], ["P", "16h", 0.1676, 0.1616, 0.1865], ["P", "16h", 0.1716, 0.4746, 0.0803], ["N", "8f", 0, 0.0494, 0.1702], ["N", "8f", 0, 0.4027, 0.5646], ["N", "8g", 0.2158, 0.2065, 0.25], ["N", "16h", 0.1889, 0.1717, 0.0574], ["N", "16h", 0.2012, 0.4535, 0.1534]], "relaxed_in": "r²SCAN", "starting_structure": "a calculated one from the Open Quantum Materials Database"}, "values": {"band_gap_eV": 5.3, "gap_type": "indirect", "valence_top_at": "near k = (0.56, 0, 0.33)", "conduction_bottom_at": "Γ", "least_direct_gap_eV": 5.35, "least_direct_gap_at": "Γ", "band_gap_with_spin_orbit_eV": 5.3}, "ground_state": {"method": "r²SCAN", "program": "dft", "energy_above_hull_meV_per_atom": 0, "band_gap_eV": 4.42, "magnetic_order": "none"}, "notes_on_the_results": {"notes": ["Spin–orbit coupling doesn't change the gap in r²SCAN on this structure, and so is taken not to change HSE06's."], "on_the_method": {"known_error": "In our tests on crystals other than halides to which it gave 4 to 6 eV, HSE06 missed 14 measured band gaps by 0.4 eV on average, nearly always too narrow, and 28 edges of absorption by as much, either way."}}, "run_times": {"this_property": ["HSE06 single point with band energies (46 atoms, 16 k-points, bands at 4 k-points): 55 s on 16 vCPUs (AMD EPYC).", "r²SCAN+SOC single point with band energies (46 atoms, 25 k-points, with a search for the band edges over many further k-points): 34 s on 16 vCPUs (AMD EPYC).", "Together these used 24 vCPU-minutes.", "Of these, the runs added for a study of the band edges with spin–orbit coupling (methods run: r²SCAN+SOC) used 9.1 vCPU-minutes.", "A calculation may also rest on runs that weren't added for it."]}}